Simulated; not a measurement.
{"formula": "BaAl4Se7", "space_group": "Pc", "property": "relaxed structure and ground state", "method": {"name": "B3LYP", "program": "dft", "in_general": "The crystal is relaxed with density functional theory in a plane-wave PAW code, using B3LYP, a hybrid functional that was fitted to molecules, with a fifth of exact exchange, with spin. DFT starts from a learned potential's guess (PET-MAD or PET-OMat) where that lies near the starting structure, and from the starting structure too where the guess goes far. A few collinear magnetic orders are tried wherever a moment survives, and the relaxation keeps the starting symmetry unless such an order lowers it. All this is at 0 K, for perfectly ordered crystals, without zero-point energy, spin–orbit coupling, a Hubbard U or long-range dispersion forces. Here r²SCAN relaxes each crystal first and searches its magnetic orders. B3LYP then relaxes it again on a coarser k-mesh, and its energy is corrected to the usual mesh by the change that r²SCAN shows between the two. In HSE06, where we tested it, that leaves an error of about 2 meV per atom in an insulator, and up to 20 in a metal. Where both functionals give a crystal no moments and a gap of over 0.15 eV, and r²SCAN shows that the coarser mesh displaces its structure, that is corrected in the same way."}, "values": {"volume_Å3_per_atom": 28.61, "density_g_per_cm3": 3.86, "formation_energy_eV_per_atom": -1.401, "band_gap_eV": 3.61, "least_direct_gap_eV": 3.61, "magnetic_order": "none"}, "structure": {"cell": {"a": 7.789, "b": 6.729, "c": 15.221, "beta": 120.62}, "sites": [["Ba", "2a", 0, 0.1091, 0], ["Al", "2a", 0.0682, 0.3751, 0.317], ["Al", "2a", 0.3299, 0.1106, 0.8256], ["Al", "2a", 0.5433, 0.365, 0.2986], ["Al", "2a", 0.5588, 0.462, 0.0387], ["Se", "2a", 0.0147, 0.0281, 0.2835], ["Se", "2a", 0.2273, 0.4447, 0.4939], ["Se", "2a", 0.2356, 0.4456, 0.7415], ["Se", "2a", 0.4511, 0.0419, 0.226], ["Se", "2a", 0.5676, 0.1186, 0.0035], ["Se", "2a", 0.7318, 0.4744, 0.7273], ["Se", "2a", 0.7572, 0.378, 0.4786]], "relaxed_in": "B3LYP", "starting_structure": "a measured one from the Crystallography Open Database", "before_relaxation": {"space_group": "Pc", "cell": {"a": 7.556, "b": 6.452, "c": 14.574, "beta": 121.23}, "sites": [["Ba", "2a", 0, 0.1407, 0], ["Al", "2a", 0.0733, 0.3463, 0.3164], ["Al", "2a", 0.3305, 0.1349, 0.8208], ["Al", "2a", 0.5577, 0.3379, 0.304], ["Al", "2a", 0.5623, 0.4901, 0.0431], ["Se", "2a", 0.0007, 0.0005, 0.2641], ["Se", "2a", 0.236, 0.3924, 0.5004], ["Se", "2a", 0.2373, 0.4784, 0.7371], ["Se", "2a", 0.472, 0.0114, 0.2268], ["Se", "2a", 0.5533, 0.1367, 0.0043], ["Se", "2a", 0.7458, 0.474, 0.7389], ["Se", "2a", 0.775, 0.353, 0.4914]]}}, "measured": ["Measured at 93 K: a = 7.556 Å, b = 6.452 Å, c = 14.574 Å and β = 121.23° (Mei et al., Dalton Transactions, 2011; COD 7015593). The relaxed volume is 13.0% larger. In the measured cell, the relaxed fractional coordinates put the farthest atom 0.34 Å from its measured place."], "notes_on_the_results": {"notes": ["Relaxed BaAl₄Se₇: space group Pc, 24 atoms in the primitive cell, 28.61 Å³ per atom, 3.86 g/cm³", "Neighbours: Ba has 7 Se at 3.40 to 4.15 Å [5 more Se at 4.29 to 4.39 Å]. Al1, Al2, Al3 and Al4 have 4 Se at 2.37 to 2.51 Å [AlSe₄ tetrahedron, angles 99 to 126°]. Se1, Se4 and Se5 have 2 Al at 2.38 to 2.39 Å (101 to 106° apart) and 1 Ba at 3.40 to 3.48 Å. Se2 has 2 Al at 2.37 and 2.39 Å (104° apart) and 2 Ba at 3.51 and 4.15 Å. Se3 and Se6 have 3 Al at 2.45 to 2.51 Å. Se7 has 2 Al at 2.38 and 2.41 Å (104° apart) and 2 Ba at 3.71 and 3.87 Å. The shortest Al–Al distance is 3.66 Å.", "Formation energy: −1.401 eV per atom, from bcc Ba (space group Im-3m), fcc Al (space group Fm-3m) and trigonal Se (space group P3_121).", "Magnetism: no moments.", "r²SCAN had relaxed the crystal to 26.81 Å³ per atom.", "Band gap (B3LYP): 3.61 eV, direct, at Γ. On this structure r²SCAN's gap is 2.86 eV, and direct."]}, "run_times": {"this_calculation": ["The learned potential PET-MAD, first guess at the structure, which DFT may not use (24 atoms): 9 s on 4 vCPUs (AMD EPYC).", "r²SCAN single point, 3 runs (24 atoms): from 17 s (18 k-points, spin-polarised) to 26 s (64 k-points) on 16 vCPUs (AMD EPYC), summing to 63 s.", "r²SCAN single point (24 atoms, 8 k-points): 10 s on 4 vCPUs (AMD EPYC).", "r²SCAN relaxation (24 atoms, 18 k-points, 5 steps): 22 s on 16 vCPUs (AMD EPYC).", "B3LYP relaxation (24 atoms, 8 k-points, 8 steps): 2.1 min on 16 vCPUs (AMD EPYC).", "r²SCAN single point with band energies, 2 runs (24 atoms, 18 k-points): 15 s (bands at 21 k-points) and 23 s (bands at 42 k-points) on 16 vCPUs (AMD EPYC).", "B3LYP single point with band energies (24 atoms, 18 k-points, bands at 3 k-points): 53 s on 32 vCPUs (AMD EPYC).", "Together these used 96 vCPU-minutes."]}}